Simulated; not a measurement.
{"formula": "NaHgNpBr6", "space_group": "P312", "property": "orbital make-up of the electronic states", "method": {"name": "r²SCAN+U (U = 1 eV on Np), with Löwdin's projections of the states", "program": "dft", "known_error": "We haven't tested it with a U on an f shell, and without a U another choice of orbitals often changes a share by 10 to 60% of itself, and typically moves a centre by 0.1 eV, or by 0.3 for an early metal's d and 0.7 for a metal's p."}, "notes": ["The DFT code projects the states on free atoms' orbitals, made orthogonal by Löwdin's method, and our own script averages over energy, so counts and shares are approximate.", "A shell's centre is the mean energy of the middle 80% of its filled states, over all its element's atoms, and its marks are the means around their 10% and 90% points. Its count includes its share of the bonds, so a formally empty shell has one too.", "The U lowers the filled states of the shell that it acts on and raises the empty ones, so these figures depend on its size.", "In reality the 5f states of Np are much changed by spin–orbit coupling and by correlation, which are left out, so their figures are only a rough guide.", "The shares of the highest filled and the lowest empty state are means over any states that are degenerate with them. Those within 0.3 eV can differ, since a flatter band nearby can outweigh that state.", "The d shell of Np is wide enough to take in part of the neighbours' states, so its weight in the filled states can be too high.", "These states are calculated without spin–orbit coupling, which would split Br 4p and Hg 5d.", "The remaining notes are on the crystal's structure and ground state.", "The ground state's moments on neptunium are the spins alone, without the orbital moments that spin–orbit coupling brings. The real moments on neptunium, and their order, may be quite different, or they may vanish.", "With spin–orbit coupling a gap in r²SCAN+U is usually too narrow, so it needn't be nearer the real one than the gap without.", "r²SCAN+U can choose the wrong magnetic order, or give one to a crystal that really has none."], "caution": "Some of these results are doubtful; see the notes after them.", "structure": {"cell": {"a": 7.226, "c": 6.379}, "sites": [["Na", "1a", 0, 0, 0], ["Hg", "1d", "1/3", "2/3", 0.5], ["Np", "1e", "2/3", "1/3", 0], ["Br", "6l", 0.3357, -0.002, 0.7438]], "relaxed_in": "r²SCAN+U (U = 1 eV on Np)", "starting_structure": "a calculated one from the Alexandria database"}, "values": {"filled_shells": {"Hg 5d": {"electrons_per_atom": 10.0, "centre_eV": -6.48, "lower_mark_eV": -6.7, "upper_mark_eV": -5.6}, "Np 6d": {"electrons_per_atom": 1.7, "centre_eV": null, "lower_mark_eV": null, "upper_mark_eV": -1.9}, "Np 5f": {"electrons_per_atom": 4.2, "centre_eV": -0.41, "lower_mark_eV": -1.9, "upper_mark_eV": -0.1}, "Br 4p": {"electrons_per_atom": 5.5, "centre_eV": -2.3, "lower_mark_eV": -3.8, "upper_mark_eV": -1.4}}, "shares_within_0.3_eV_of_the_valence_band_top_percent": {"Np 5f": 83, "Br 4p": 16, "the rest": 1}, "shares_within_0.3_eV_of_the_conduction_band_bottom_percent": {"Br 4p": 28, "Np 6d": 10, "Np 5f": 3, "the rest": 59}, "shares_of_the_highest_filled_state_percent": {"Np 5f": 76, "Br 4p": 23, "the rest": 1}, "shares_of_the_lowest_empty_state_percent": {"Br 4p": 23, "Np 5f": 4, "Np 6d": 1, "the rest": 72}}, "ground_state": {"method": "r²SCAN+U", "program": "dft", "energy_above_hull_meV_per_atom": 80, "magnetic_order": "antiferromagnetic", "kind_of_order_is_decided_in_this_method": false}, "notes_on_the_results": {"notes": ["Part of Np 6d lies far down, among the s bands, which pull its lower mark down to −14.6 eV, and can pull its centre too, which comes out at −4.44 eV, so neither is given as a value.", "Energies are from the valence-band top, and states are counted down to −12 eV, or −17 for Hg 5d, Np 6d and Br 4p. A shell may have gaps between its marks, so its centre is a mean and needn't be a level. Weight in a distant band can pull a mark far out, and the centre too.", "The rest of the states lies in shells that aren't named, such as most elements' outer s, or in no orbital, as between the atoms. At the conduction-band bottom it is so large that the named shells are a poor description. Most metals' empty p shells aren't projected on, so their neighbours' counts and shares take in part of that weight.", "The remaining notes are on the crystal's structure and ground state.", "The crystal's relaxation moved far from the starting structure.", "The magnetic order is undecided, since the orders that were compared may have ended in different structures or states.", "An order of the f orbitals strains the crystal by up to 0.6% and shifts atoms by up to 0.02 Å, which is averaged out in the structure that is given.", "The electrons with a U may settle in several states, and this is the lowest that a search found in this cell."]}, "run_times": {"this_property": ["r²SCAN+U single point with density of states (18 atoms, 48 k-points, 360-point k-mesh for the density of states, spin-polarised): 3.1 min on 16 vCPUs (Intel Xeon)."]}}